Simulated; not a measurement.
{"formula": "C10H5FO3", "space_group": "P-1", "property": "effective masses", "method": {"name": "r²SCAN+rVV10 without spin–orbit coupling or phonons, as the bare bands' conductivity masses, averaged over each edge's carriers at 300 K", "program": "The DFT code and BoltzTraP2 26.3.1"}, "notes": ["A carrier's mass is the harmonic mean over directions.", "The distance to the next band is the least at one k-point, among the states within 0.1 eV of the edge.", "A density-of-states mass gives the effective density of states at 300 K, and can lie under the conductivity mass where a band isn't parabolic.", "Values are capped at 50 mₑ. A heavier mass is only rough, and the interpolation's noise can make it far too light.", "Coordinates of k are in the reciprocal axes of the conventional cell.", "The remaining notes are on the crystal's structure and ground state.", "In a crystal of molecules, the gap in r²SCAN+rVV10 was typically 35 to 45% narrower than by G₀W₀ in our tests."], "caution": "Some of these results are doubtful; see the notes after them.", "structure": {"cell": {"a": 5.577, "b": 8.312, "c": 8.821, "alpha": 112.1, "beta": 99.33, "gamma": 96.11}, "sites": [["C", "2i", 0.0277, 0.214, 0.475], ["C", "2i", 0.0414, 0.911, 0.6966], ["C", "2i", 0.0855, 0.5386, 0.3075], ["C", "2i", 0.0969, 0.9479, 0.2235], ["C", "2i", 0.1264, 0.4662, 0.8002], ["C", "2i", 0.1318, 0.666, 0.4702], ["C", "2i", 0.2392, 0.2251, 0.5919], ["C", "2i", 0.2493, 0.9071, 0.7989], ["C", "2i", 0.2896, 0.3502, 0.7548], ["C", "2i", 0.4068, 0.7816, 0.7405], ["H", "2i", 0.009, 0.865, 0.0903], ["H", "2i", 0.2095, 0.4462, 0.2687], ["H", "2i", 0.306, 1.0027, 0.928], ["H", "2i", 0.3637, 0.134, 0.554], ["H", "2i", 0.4528, 0.3588, 0.8447], ["O", "2i", 0.286, 0.9207, 0.2911], ["O", "2i", 0.3408, 0.6669, 0.5749], ["O", "2i", 0.4052, 0.2306, 0.1758], ["F", "2i", 0.1798, 0.5918, 0.9573]], "relaxed_in": "r²SCAN+rVV10", "starting_structure": "a measured one from the Crystallography Open Database"}, "values": {"electron_mass_mₑ": 2.1, "electron_masses_by_direction_mₑ": {"along a": 0.78, "at 7° from b": 9.1, "normal to the ab plane": "over 50"}, "electron_density_of_states_mass_mₑ": 5.0, "effective_density_of_conduction_states_at_300_K_per_cm3": 2.8e+20, "conduction_bottom_at": "near k = (0.5, −0.5, 0.3)", "distance_to_the_next_conduction_band_eV": 0.04, "hole_mass_mₑ": 11, "hole_masses_by_direction_mₑ": {"at 18° from the normal to the ac plane": 6.4, "at 29° from [10−1]": 12, "at 8° from [101]": 24}, "hole_density_of_states_mass_mₑ": 8.5, "effective_density_of_valence_states_at_300_K_per_cm3": 6.2e+20, "valence_top_at": "zone-boundary point k = (0.5, 0, −0.5)", "distance_to_the_next_valence_band_eV": 0.08}, "ground_state": {"method": "r²SCAN+rVV10", "program": "dft", "energy_above_hull_meV_per_atom": 298, "magnetic_order": "none"}, "notes_on_the_results": {"notes": ["Electrons, whose edge lies at a point near k = (0.5, −0.5, 0.3): 0.78 mₑ along a, 9.10 at 7° from b and 180 normal to the ab plane, with a harmonic mean of 2.15. Their density-of-states mass, with all bands and valleys, is 5.00 mₑ. At the edge's own wavevector, the next band lies 0.07 eV higher. Among the states within 0.1 eV of the edge, that vertical distance falls to about 0.04 eV.", "The remaining notes are on the crystal's structure and ground state.", "Its volume ends 8% smaller than in the measured structure from which it began. The calculation leaves out thermal and zero-point expansion."], "on_the_method": {"known_error": "We have no test on crystals of molecules or on bands as narrow as its holes', whose masses depend strongly on the functional, and whose real carriers often hop as small polarons."}}, "run_times": {"this_property": ["r²SCAN+rVV10 single point with band energies, 6 runs (38 atoms, 36 k-points): from 6 s (bands at 1 k-point) to 26 s (bands at 320 k-points) on 16 vCPUs (AMD EPYC), summing to 1.7 min.", "BoltzTraP2, band interpolation and Boltzmann transport (38 atoms, 7 bands, 616 irreducible k-points): 10 s on 4 vCPUs (AMD EPYC).", "Together these used 28 vCPU-minutes."]}}